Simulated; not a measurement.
{"formula": "Sr5Al2Sb6", "space_group": "Pnma", "property": "point defect", "of": {"defect": "Te on Sb's site", "site": ["Sb", "8d", 0.1731, 0.5557, 0.1703]}, "method": {"name": "HSE06 supercell at one k-point, with the atoms held where r²SCAN+rVV10 left them after a search in PBEsol, and corrected for its size", "program": "VASP 6.6.1, with our DFT code for the band gap and the permittivities, and pydefect 0.10.1 for the correction"}, "notes": ["Charges from +1 to −1 were calculated, in a supercell of 52 atoms whose images lie 10.4 Å apart. There, at one mean-value k-point, away from Γ, VASP relaxed twelve defect structures with PBEsol, and then, with r²SCAN+rVV10, the best at each charge that the defect held. A relaxation stops, often at its first step in the second functional, once it is predicted to gain under 4 meV more in the first or 8 meV in the second, and that gain is counted. One that runs out of steps may have up to 50 meV left. The size correction (after Kumagai and Oba) uses a static permittivity of 16 to 21 by axis. Of three sites it is on the one that is lowest at a charge of +1, by 0.17 and 0.18 eV in PBEsol. Its other charges were started only there, and on another site its levels may differ. Of the five sites that Sb has, only three were calculated.", "Only the nearest neighbours are listed, so longer bonds may be left out.", "The remaining notes are on the crystal's structure and ground state.", "Without spin–orbit coupling, a narrow gap in r²SCAN+rVV10 of a compound of Sb, Te, Hg or Tl can be too wide as well as too narrow."], "caution": "Some of these results are doubtful; see the notes after them.", "structure": {"cell": {"a": 12.142, "b": 10.366, "c": 13.404}, "sites": [["Sr", "4c", 0.1618, 0.25, 0.1862], ["Sr", "8d", 0.0804, 0.0257, 0.763], ["Sr", "8d", 0.1688, 0.0212, 0.4648], ["Al", "4c", 0.3114, 0.25, 0.799], ["Al", "4c", 0.4216, 0.25, 0.5665], ["Sb", "4c", 0.1491, 0.25, 0.9359], ["Sb", "4c", 0.3549, 0.25, 0.3779], ["Sb", "4c", 0.4542, 0.25, 0.1213], ["Sb", "4c", 0.5018, 0.25, 0.9095], ["Sb", "8d", 0.1731, 0.5557, 0.1703]], "relaxed_in": "r²SCAN+rVV10", "starting_structure": "a calculated one from the Materials Project"}, "values": {"host_band_gap_eV": 1.29, "stable_charges": [1, 0], "further_charges_may_be_stable": true, "transition_levels": [{"charges": "+1/0", "above_valence_band_eV": null, "below_conduction_band_eV": null}]}, "ground_state": {"method": "r²SCAN+rVV10", "program": "our DFT code", "energy_above_hull_meV_per_atom": 0, "magnetic_order": "none"}, "notes_on_the_results": {"notes": ["VASP then ran HSE06 on three of the defect's structures and on the perfect cell, with the atoms held. Those are the states that were stable in r²SCAN or might become so, and the hybrid hasn't tested any other charge. The valence-band top is the perfect cell's highest level, moved by r²SCAN's step from its k-point to the true top, and the gap of 1.3 eV is HSE06's by our DFT code. These values leave out spin–orbit coupling, which narrows the ground state's gap by 0.07 eV.", "A carrier is widely spread in the hybrid. In so small a cell its exchange with itself and the size correction then make its level too deep, so that isn't settled.", "As the Fermi level rises through the gap, the defect's charge goes from +1 to 0. (+1/0) isn't settled, and came out 1.20 eV above the valence-band top and 0.10 eV below the conduction-band bottom. No negative state was found to be stable in the gap (but no starting structure put a second electron into the first one's distortion).", "Counting from the valence-band top, the study from r²SCAN+rVV10's energies, in the same gap, has (+1/0) at 1.00 eV. That study's energy at a charge of 0 isn't plain r²SCAN's, whose self-interaction tends to spread a carrier. The trapped electron's energy is taken from its orbital, as calculated in the same structure without that carrier. Not all of that study's levels are settled.", "At a charge of +1, it has 2 Al at 2.73 to 2.81 Å and 2 Sr at 3.25 Å, where Sb had 2 Al at 2.66 to 2.70 Å and 2 Sr at 3.18 to 3.22 Å. At a charge of 0, with one unpaired electron and 41% of the atoms' spin on two Sb and one Al, it has 2 Al at 2.72 to 2.83 Å and 3 Sr at 3.21 to 3.31 Å, where Sb had 2 Al at 2.66 to 2.70 Å and 3 Sr at 3.18 to 3.26 Å.", "At a charge of 0 a carrier has a wide orbital, which in so small a cell gains up to 0.08 eV too much by exchange with itself, so it may be bound that much less.", "At a charge of −1 the extra electrons spread widely from each of the search's usual starting structures that settled in PBEsol, whose conduction band lies too low. So four distorted starting structures were relaxed again at a k-point where that band lies 0.11 eV higher. The lowest structure that kept those electrons localised gave no such state back at the usual k-point, with its atoms held. A DX centre isn't ruled out.", "These further numbers aren't settled. Another state at a charge of 0 isn't counted, since some of the charge is in a band. If it is counted, then by HSE06's own states, at +1 and 0, (+1/0) lies 0.10 eV below the conduction-band bottom. The energy of so spread an electron depends on the cell. At its one k-point, the perfect crystal's lowest empty level lies 0.16 eV above the conduction-band bottom, and the electron gains up to 0.08 eV by exchange with itself.", "Another form of this crystal is 2 meV per atom lower, so this one may be unstable to a distortion that this supercell can't hold."], "on_the_method": {"known_error": "Twenty donors' levels were 0.13 eV from measured ones on average, but the eight deeper than 0.1 eV were 0.3 off and the worst 1.2."}}, "run_times": {"this_property": ["Our DFT code, r²SCAN single point, 2 runs (52 atoms): 15 s (8 k-points) and 30 s (24 k-points) on 16 vCPUs (AMD EPYC).", "Our DFT code, r²SCAN single point with band energies, 4 runs (52 atoms): from 29 s (3×3×3 k-mesh, bands at 4 k-points) to 73 s (8 k-points, bands at 43 k-points) on 16 vCPUs (AMD EPYC), summing to 3.2 min.", "Our DFT code, HSE06 single point with band energies (52 atoms, 4 k-points, bands at 2 k-points): 38 min on 32 vCPUs (AMD EPYC).", "Our DFT code, r²SCAN DFPT Γ-point phonons, permittivity and Born charges with their ground state (52 atoms, 3×3×3 k-mesh, further k-points of its own for the field's response): 17 min on 16 vCPUs (AMD EPYC).", "pydefect, finite-size charge corrections, 17 runs: 2 to 4 s each on 4 vCPUs (AMD EPYC), summing to 43 s.", "Its runs, timed or not, include those on the perfect crystal, and the semilocal search for the defect's structures."]}}